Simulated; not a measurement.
{"formula": "TbOs2Si2", "space_group": "I4/mmm", "property": "core-level shift in X-ray photoemission", "of": {"line": "Tb 3d", "reference": "terbium, in space group 194"}, "method": {"name": "r²SCAN without spin–orbit coupling, with a core electron lifted to the Fermi level on one atom in a supercell of 40 atoms, and the valence electrons relaxed (ΔSCF). Our own script subtracts the reference crystal's result", "program": "VASP 6.6.1", "known_error": "We have set no line of Tb against a measurement, and it may miss by more than other elements' did. In our tests on 43 lines of metals it missed the measured shifts by 0.3 eV on average, and Pd's and Pt's in intermetallics were about 0.6 too high."}, "notes": ["The 4f shell of Tb is frozen as in the trivalent ion, so it neither screens a hole nor couples to it. A real line is a multiplet, and lies several eV away if the ion has another valence.", "A positive shift is a higher binding energy than the reference's. The initial-state part is from the level's depth in the ground state, and the screening part is positive where the hole is screened less well than in the reference. Satellites, vibrations and surfaces are left out.", "The level's depth is from the crystal's own cell, and the screening part from two runs of the supercell with the same settings, with the hole and without. There the hole's atom is a species of its own, and the others may have softer PAW files.", "The reference was calculated at its structure as relaxed in r²SCAN.", "The remaining notes are on the crystal's structure and ground state.", "Tb is calculated as trivalent, with its 4f electrons held in the core, so their moment and levels are left out. Its PAW file is pslibrary's, regenerated with an added f projector that was set by agreement with VASP.", "The ground state's values with spin–orbit coupling are our DFT code's without it, plus the changes that VASP finds in r²SCAN, since our DFT code can't add it with our PAW files that hold 4f electrons in the core."], "structure": {"cell": {"a": 4.166, "c": 9.625}, "sites": [["Tb", "2a", 0, 0, 0], ["Os", "4d", 0, 0.5, 0.25], ["Si", "4e", 0, 0, 0.3701]], "relaxed_in": "r²SCAN", "starting_structure": "a measured one from the Crystallography Open Database"}, "values": {"binding_energy_shift_eV": 0.39, "initial_state_part_eV": -0.26, "screening_part_eV": 0.66, "counted_from": "the Fermi level", "reference_counted_from": "the Fermi level"}, "ground_state": {"method": "r²SCAN", "program": "our DFT code", "energy_above_hull_meV_per_atom": 0, "magnetic_order_without_4f_moments": "none"}, "notes_on_the_results": {"notes": ["Only the shift is given, since we have no measured line of the reference to set a scale."]}, "run_times": {"this_property": ["VASP, r²SCAN ground state with its core levels, 2 runs: 26 s (2 atoms, 3,888 k-points) and 36 s (5 atoms, 1,125 k-points) on 16 vCPUs (AMD EPYC).", "VASP, r²SCAN ΔSCF core-level binding energy from a ground state and a core-hole run, 2 runs: 4.3 min (40 atoms, 32 k-points) and 12 min (36 atoms, 3×3×3 k-mesh) on 16 vCPUs.", "Together these used 4.5 vCPU-hours.", "Its runs, timed or not, include those on its reference."]}}